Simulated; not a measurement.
{"formula": "C7H6Cl2N4", "space_group": "P2_1/c", "property": "point defect", "of": {"defect": "N vacancy", "site": ["N", "4e", 0.2315, 0.74, 0.6387]}, "method": {"name": "HSE06 supercell at one k-point, with the atoms held where r²SCAN+rVV10 left them after a search in PBEsol, and corrected for its size", "program": "VASP 6.6.1, with our DFT code for the band gap and the permittivities, and pydefect 0.10.1 for the correction", "known_error": "Seven anion vacancies' levels were 0.5 eV from measured ones on average."}, "notes": ["Charges from +3 to −1 were calculated, in a supercell of 228 atoms whose images lie 10.0 Å apart. There, at one mean-value k-point, away from Γ, VASP relaxed 16 defect structures with PBEsol, and then, with r²SCAN+rVV10, the best at each charge that the defect held. A relaxation stops, often at its first step in the second functional, once it is predicted to gain under 4 meV more in the first or 8 meV in the second, and that gain is counted. One that runs out of steps may have up to 50 meV left. The size correction (after Kumagai and Oba) uses a static permittivity of 2.7 to 3.8 by axis. Of three sites it is on the one that is lowest at a charge of +1, by 0.00 and 0.99 eV in PBEsol. Its other charges were started only there, and on another site its levels may differ. Of the four sites that N has, only three were calculated.", "Only the nearest neighbours are listed, so longer bonds may be left out.", "The remaining notes are on the crystal's structure and ground state.", "In a crystal of molecules, the gap in r²SCAN+rVV10 was typically 35 to 45% narrower than by G₀W₀ in our tests."], "caution": "Some of these results are doubtful; see the notes after them.", "values": {"host_band_gap_eV": 3.65, "stable_charges": [1, 0, -1], "transition_levels": [{"charges": "+1/0", "above_valence_band_eV": 0.32, "below_conduction_band_eV": 3.33}, {"charges": "0/-1", "above_valence_band_eV": 3.29, "below_conduction_band_eV": 0.36}]}, "structure": {"cell": {"a": 4.127, "b": 10.005, "c": 21.21, "beta": 98.42}, "sites": [["C", "4e", 0.0611, 0.0022, 0.418], ["C", "4e", 0.0725, 0.0125, 0.9248], ["C", "4e", 0.1717, 0.0027, 0.1258], ["C", "4e", 0.1542, 0.1389, 0.4378], ["C", "4e", 0.1704, 0.1426, 0.9438], ["C", "4e", 0.2816, 0.1366, 0.1513], ["C", "4e", 0.3112, 0.6176, 0.6553], ["H", "4e", 0.1573, 0.2154, 0.1216], ["H", "4e", 0.1809, 0.5678, 0.9532], ["H", "4e", 0.2032, 0.0113, 0.5908], ["H", "4e", 0.1988, 0.5719, 0.4496], ["H", "4e", 0.2301, 0.1488, 0.2001], ["H", "4e", 0.5456, 0.1496, 0.1531], ["N", "4e", 0.0108, 0.2481, 0.9107], ["N", "4e", 0.2315, 0.74, 0.6387], ["N", "4e", 0.3879, 0.1742, 0.4842], ["N", "4e", 0.4001, 0.19, 0.9887], ["Cl", "4e", 0.2059, 0.5389, 0.8433], ["Cl", "4e", 0.3892, 0.1036, 0.7794]], "relaxed_in": "r²SCAN+rVV10", "starting_structure": "a measured one from the Crystallography Open Database"}, "ground_state": {"method": "r²SCAN+rVV10", "program": "our DFT code", "energy_above_hull_meV_per_atom": 360, "magnetic_order": "none"}, "notes_on_the_results": {"notes": ["VASP then ran HSE06 on three of the defect's structures and on the perfect cell, with the atoms held. Those are the states that were stable in r²SCAN or might become so, and the hybrid hasn't tested any other charge. The valence-band top is the perfect cell's highest level, moved by r²SCAN's step from its k-point to the true top, and the gap of 3.6 eV is HSE06's by our DFT code.", "As the Fermi level rises through the gap, the defect's charge goes from +1 to 0, then −1. (+1/0) lies 0.32 eV above the valence-band top and 3.33 eV below the conduction-band bottom. (0/−1) lies 3.29 eV above the valence-band top and 0.36 eV below the conduction-band bottom.", "Counting from the valence-band top, the study from r²SCAN+rVV10's energies, in the same gap, has (+1/0) at 0.39 eV; (0/−1) at 3.09 eV.", "At a charge of +1, one Cl atom nearby moves 1.6 Å towards the site, and then has 1 C at 1.65 Å, and one C and one N have formed a bond of 1.37 Å. At a charge of 0, with one unpaired electron and 62% of the atoms' spin on two C and one N, one Cl atom nearby moves 1.6 Å towards the site, and then has 1 C at 1.68 Å, and one C and one N have formed a bond of 1.39 Å. At a charge of −1, one Cl atom nearby moves 1.7 Å towards the site, and then has 1 C at 1.71 Å, and one C and one N have formed a bond of 1.38 Å.", "HSE06 often makes so wide a gap too narrow, by a few tenths of an eV or, in the widest, by over 2 eV, so levels may lie further from one edge or both than is given, and one just inside the true gap may be missed.", "The remaining notes are on the crystal's structure and ground state.", "Its volume ends 6% smaller than in the measured structure from which it began. The calculation leaves out thermal and zero-point expansion."]}, "run_times": {"this_property": ["Our DFT code, r²SCAN single point, 2 runs (76 atoms): 12 s (12 k-points) and 17 s (48 k-points) on 16 vCPUs (Intel Xeon).", "Our DFT code, r²SCAN single point with band energies, 4 runs (76 atoms): from 11 s (12 k-points, bands at 8 k-points) to 31 s (12 k-points, bands at 42 k-points) on 16 vCPUs (Intel Xeon), summing to 70 s.", "Our DFT code, HSE06 single point with band energies (76 atoms, 10 k-points, bands at 2 k-points): 4.5 min on 32 vCPUs (Intel Xeon).", "Our DFT code, r²SCAN DFPT Γ-point phonons, permittivity and Born charges with their ground state (76 atoms, 20 k-points, further k-points of its own for the field's response): 4.7 min on 16 vCPUs (Intel Xeon).", "pydefect, finite-size charge corrections, 17 runs: 3 to 5 s each on 4 vCPUs, summing to 60 s.", "Its runs, timed or not, include those on the perfect crystal, and the semilocal search for the defect's structures."]}}